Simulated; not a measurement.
{"film": "amorphous InGaZnO₄ (cooled at 3 K/ps)", "defect": "an oxygen vacancy", "method": "Plane-wave PAW DFT in VASP 6.6.1, with the potentials In_d, Ga_d_GW, Zn, O and H, at 450 eV, in a periodic amorphous cell of about 72 metal atoms, made self-consistent at the one k-point (¼, ¼, ¼). Each run begins with a rough one in PBEsol, which in a charged cell gives a BRMIX warning, as it starts from neutral atoms. Every run is a single point at a structure that r²SCAN relaxed in our DFT code, in a cell that a learned potential had quenched. A defect's structure is a minimum from a search about one site. It needn't be the lowest there, nor its charge the stable one. The cell has one defect for about 100 O, and a uniform background cancels any charge. Its O are matched to the perfect film's by the least movement, which also names any vacant site, and a distance from the defect is from the nearest of that site and its H. r²SCAN and LAK are meta-GGAs, and HSE06 is a screened hybrid. A shift is a core electron's binding energy, as XPS sees it, less its element's mean in the perfect cell. An initial-state shift has no hole, and is that of the depth of r²SCAN's 1s level, for the metals too. A shift with the hole comes from the cost in total energy of taking an electron from one atom's O 1s, In 3d, Ga 2p or Zn 2p shell and out of the cell, while the valence electrons relax, without spin, and the atoms and the other core electrons are held. That cost less the 1s level's depth is set against its mean over eight O, or two atoms of that metal, drawn at random from the perfect cell, and the difference is added to the initial-state shift. A defect's cell is aligned with the perfect one on the levels of the half of the atoms that lie furthest from the defect. The atoms described are any hydroxyl's O, the nearest metal to any H on metal and, where electrons are trapped, the nearby metal or pair of metals whose spheres gain most s electrons in r²SCAN. Beside an H, those must also match the metals that hold the electrons in our DFT code. If that leaves no O or no metal, the most changed one is added, which is that within 4 Å whose 1s level the defect moves most, up or down. In, Ga and Zn count as bonded to O within 2.65, 2.35 and 2.5 Å, and to H within 2.45, 2.2 and 2.25, and H to O within 1.3.", "film's_making": "The film is modelled by 8 cubic, periodic and stoichiometric cells of 168 atoms, with no surface and no hydrogen of their own. A learned potential cooled each from a melt, at 3 K/ps from 1,900 to 700 K, at no pressure. r²SCAN relaxed the cells to zero pressure, though a cube keeps a shear stress of about 1 GPa, and aged them: it put a vacancy (neutral, and +2) or a proton at each O, or a hydride beside each metal atom, relaxed, undid that and relaxed again, and kept any form that was over 0.04 eV lower with no O–O or metal–metal bond. A wider search can still find lower ones. A sputtered or ALD film isn't made so, and its structure may differ.", "known_errors": "An initial-state shift can have the wrong sign beside a defect: in our first 450 or so defects, r²SCAN's hole added 0.4 to 1.0 eV at a hydroxyl, and took 0.3 to 1.0 eV from a metal with trapped electrons, 0.2 ± 0.1 from a hydride's metal and 0.1 ± 0.2 from an O beside a vacancy. Beside a charged defect that was alone, with no free carriers, the shifts would be roughly 0.2 eV higher for each positive charge and lower for each negative one, which can be 100% of them, and that isn't added. The few drawn atoms leave the zero of the shifts with a hole unsure by about 0.04 eV, or 8% of a shift of 0.5 eV. In five defects' cells, a cutoff of 600 eV or four k-points moved r²SCAN's shifts by at most 0.01 eV, or 2% of their mean size. Between gases, such shifts were within about 5% of those of PySCF with all electrons, though each metal had only two or three gases. No larger cell was tried, and no second code has repeated a film.", "lab_check": "Against hydroxyls' measured O 1s shifts in eight crystalline hydroxides and oxyhydroxides, r²SCAN's were 14% (0.16 eV) off on average, mostly too small, which passes our bar of 25%. LAK's and HSE06's were 12% off. In amorphous InGaZnO₄, ZnGa₂O₄ and ZnAl₂O₄, seven separations of O 1s from a metal's line, less the same in that metal's own oxide, were 92% (0.23 eV) off in r²SCAN, which misses that bar, though the sources themselves scatter by 0.1 to 0.3 eV. The shifts of metal–metal bonds in GaSe and InSe had the right sign and were 33% too small, but are too few for a test. No shift at a vacancy or a hydride was checked.", "series": "XPS shifts: oxygen vacancies in amorphous InGaZnO₄ (cooled at 3 K/ps)", "cell": {"name": "cell 7, site 75", "atoms_with_no_defect": "In24 Ga24 Zn24 O96", "side_Å": 12.9, "film's_density_g/cm³": 5.88}, "charge": "0", "metals_about_the_vacant_site_in_the_perfect_film": "In3", "atoms_within_4_Å_of_the_defect_or_described_below,_by_their_numbers_in_this_cell,_xyz_in_Å": "the vacant site: 0.00 0.00 0.00; In 15: 0.82 0.47 1.60; In 8: -1.57 1.24 0.18; In 13: 0.14 -1.94 -0.88; O 99: -2.62 -0.25 -0.98; O 84: 2.72 0.32 0.84; Zn 64: 2.62 0.37 -1.18; O 145: 2.08 -1.47 -1.52; O 124: 1.80 2.15 -1.22; O 101: -2.39 -0.14 1.93; O 147: -0.74 2.47 1.71; O 149: -1.68 -2.63 -0.06; O 161: -1.33 2.39 -1.55; O 112: 0.11 -1.18 3.00; O 150: 1.20 -2.91 0.84; Ga 28: -2.96 -1.57 0.76; O 144: -0.78 -2.04 -2.84; Ga 31: 0.37 3.05 -1.90; Ga 33: -2.51 -1.46 -2.39; Ga 42: -1.50 -0.44 3.56; Ga 38: 0.83 -2.85 2.65", "atoms": [{"line": "O 1s of atom 147", "is": "the most changed O within 4 Å", "neighbours_(and_how_many_O_each_metal_has)": "Zn at 1.98 Å (4 O), In at 2.08 Å (5 O), In at 2.13 Å (5 O), In at 2.54 Å (4 O)", "from_the_defect_Å": 3.09, "in_the_perfect_film": "Zn at 2.03 Å (4 O), In at 2.16 Å (5 O), In at 2.17 Å (6 O), In at 2.31 Å (5 O)", "moved_from_there_Å": 0.19, "initial-state_shift_in_r²SCAN_eV": 0.1, "of_which_the_change_from_the_perfect_film_eV": -0.45, "shift_with_the_hole_eV": {"r²SCAN": -0.41, "LAK": -0.42, "HSE06": -0.45}}, {"line": "In 3d of atom 15", "is": "a metal with a share of the trapped electrons", "neighbours": "O at 2.06, 2.20, 2.27 and 2.54 Å; nearest metal In at 2.88 Å", "from_the_defect_Å": 1.86, "in_the_perfect_film": "O at 2.04, 2.06, 2.13, 2.20 and 2.31 Å; nearest metal In at 3.14 Å", "moved_from_there_Å": 0.22, "s_electrons_gained_in_r²SCAN": 0.15, "initial-state_shift_in_r²SCAN_eV": 0.54, "of_which_the_change_from_the_perfect_film_eV": 0.27, "shift_with_the_hole_eV": {"r²SCAN": -0.21, "LAK": -0.17, "HSE06": -0.22}}, {"line": "In 3d of atom 8", "is": "a metal with a share of the trapped electrons", "neighbours": "O at 2.09, 2.13, 2.16, 2.23 and 2.38 Å; nearest metal In at 2.88 Å", "from_the_defect_Å": 2.01, "in_the_perfect_film": "O at 2.08, 2.09, 2.15, 2.17, 2.18 and 2.41 Å; nearest metal Zn at 2.99 Å", "moved_from_there_Å": 0.16, "s_electrons_gained_in_r²SCAN": 0.04, "initial-state_shift_in_r²SCAN_eV": 0.08, "of_which_the_change_from_the_perfect_film_eV": 0.47, "shift_with_the_hole_eV": {"r²SCAN": -0.41, "LAK": -0.42, "HSE06": -0.43}}], "other_atoms_within_4_Å": {"columns": "the atom (and its neighbours), its distance from the defect in Å, its initial-state shift in r²SCAN, and the change in that from the perfect film, in eV", "rows": ["In 13 (5 O, was 6 O) 2.14 0.11 0.73", "O 99 (InGa2Zn) 2.81 0.28 0.20", "O 84 (InGaZn) 2.86 -0.40 0.00", "Zn 64 (4 O) 2.90 -0.44 0.19", "O 145 (InZn3) 2.96 0.10 0.43", "O 124 (GaZn2) 3.06 -0.18 0.11", "O 101 (In2Ga2) 3.08 0.52 0.03", "O 149 (InGaZn) 3.12 -0.09 0.27", "O 161 (InGaZn) 3.14 -0.25 0.05", "O 112 (InGa2) 3.22 0.50 -0.12", "O 150 (InGa2Zn) 3.26 0.25 0.14", "Ga 28 (5 O) 3.43 0.28 0.05", "O 144 (In2GaZn) 3.59 0.30 0.13", "Ga 31 (4 O) 3.61 -0.42 0.02", "Ga 33 (4 O) 3.76 -0.04 0.14", "Ga 42 (4 O) 3.89 0.48 -0.09", "Ga 38 (4 O) 3.98 0.20 -0.06"]}, "initial-state_shifts_in_r²SCAN_of_the_cell's_95_O": {"mean_change_from_the_perfect_film_of_the_11_within_4_Å_eV": 0.07, "greatest_eV": {"here": 0.87, "at_the_same_sites_in_the_perfect_film": 0.86}, "number_over_+0.8_eV": {"here": 2, "at_the_same_sites_in_the_perfect_film": 2}}, "mean_seconds_for_one_hole_on_16_vCPUs,_with_the_last_two_starting_from_r²SCAN's_orbitals": {"the start in PBEsol": 213, "r²SCAN": 384, "LAK": 481, "HSE06": 2422}, "run_times": ["r²SCAN ground state, with core levels and field gradients, in VASP, 2 runs (167 to 168 atoms): 936 to 1,044 s each on 16 vCPUs (Intel Xeon).", "single points with a core hole in r²SCAN, then LAK, then HSE06, in VASP, 3 runs (167 atoms): 2,859 to 4,290 s each on 16 vCPUs (AMD EPYC, Intel Xeon).", "LAK ground state, with core levels and field gradients, in VASP (167 atoms): 782 s on 16 vCPUs (AMD EPYC).", "HSE06 ground state, with core levels and field gradients, in VASP (167 atoms): 4,258 s on 16 vCPUs (Intel Xeon)."]}